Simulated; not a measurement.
{"formula": "Cs2PaSe3", "space_group": "C2/m", "property": "refractive index and optical absorption", "method": {"name": "r²SCAN+rVV10 by independent particles, moved to HSE06's gap, without excitons, local fields, phonons or spin–orbit coupling", "program": "dft", "known_error": "We have no test on magnets, and in our tests on 54 other crystals with direct gaps over 1.2 eV, it missed the refractive index measured below the gap by 3% on average."}, "notes": ["Spin–orbit coupling, which is left out, splits a partly filled f shell, and may change the gap and this spectrum markedly.", "The onsets share the error of HSE06's gap. We have no test on such magnets, and in our tests on four magnetic dioxides of actinides HSE06 missed the measured gap by 0.3 eV on average.", "Coordinates of k are in the reciprocal axes of the conventional cell.", "The remaining notes are on the crystal's structure and ground state.", "Few compounds of Pa have been made, so a missing competing phase is likelier than usual.", "A partly filled 5f shell has several states in r²SCAN, and a calculation can end in one that is up to 0.1 eV per atom above the lowest, with another gap and another ranking of the magnetic orders.", "r²SCAN puts the filled 5f levels of protactinium too high and the empty ones too low, so the real gap may be much wider than r²SCAN's.", "With spin–orbit coupling a gap in r²SCAN+rVV10 is usually too narrow, so it needn't be nearer the real one than the gap without.", "r²SCAN+rVV10 can choose the wrong magnetic order, or give one to a crystal that really has none."], "caution": "Some of these results are doubtful; see the notes after them.", "values": {"refractive_index_at_long_wavelengths": 2.09, "electronic_permittivity": 4.35, "refractive_index_at_589_nm": 2.17, "refractive_index_at_589_nm_by_polarisation": {"perpendicular to the ab plane": 2.13, "along b": 2.18, "along a": 2.19}, "birefringence_at_long_wavelengths": 0.05, "birefringence_at_589_nm": 0.062, "abbe_number": null, "onset_of_direct_absorption_at_1_per_μm_eV": 3.01, "onset_above_band_gap_eV": 0.43, "onset_of_direct_absorption_at_10_per_μm_eV": 4.36, "direct_absorption_at_589_nm_per_μm": 0, "efficiency_of_an_ideal_solar_cell_0.5_μm_thick_by_direct_absorption_percent": 4.0}, "structure": {"cell": {"a": 7.839, "b": 13.499, "c": 8.709, "beta": 107.58}, "sites": [["Cs", "2a", 0, 0, 0], ["Cs", "2d", 0, 0.5, 0.5], ["Cs", "4g", 0, 0.3527, 0], ["Pa", "4h", 0, 0.1682, 0.5], ["Se", "4i", 0.1763, 0, 0.6899], ["Se", "8j", 0.2363, 0.1955, 0.3015]], "relaxed_in": "r²SCAN+rVV10", "starting_structure": "a guess, made by putting other elements into another crystal's structure, and relaxing or resizing it with learned potentials"}, "ground_state": {"method": "r²SCAN+rVV10", "program": "dft", "energy_above_hull_meV_per_atom": 0, "magnetic_order": "antiferromagnetic"}, "notes_on_the_results": {"notes": ["Every transition is moved up by 1.70 eV, which makes the least direct gap 2.61 eV, as in HSE06. The band gap in HSE06 is 2.58 eV, and without phonons nothing is absorbed between the two.", "The transition across r²SCAN+rVV10's least direct gap, at the zone-boundary point k = (0.5, 0.5, −0.5), is forbidden or nearly so: its Kane energy 2|p|²/m is under 0.01 eV. No transition at that point up to 3.0 eV higher has a mean Kane energy of 1 eV.", "Direct absorption that is under 1 per μm, but can still matter in a thick piece, begins at the least direct gap of 2.61 eV.", "Some polarisation reaches 1 per μm at 2.99 eV, and at 3.14 eV all of them do, a spread of 0.15 eV. The first polarisation lies nearly perpendicular to the ab plane and the last at 4° from a, 77° apart.", "Up to 10 eV, the mean ε₂, smoothed by 0.1 eV, has peaks of 5.2 at 5.2 eV, 5.1 at 6.7 eV, 5.6 at 8.2 eV and 5.5 at 9.1 eV.", "The mean index rises by 0.0687 from 656 to 486 nm, for an Abbe number of 17.0, which doesn't count, since the crystal absorbs at or near those wavelengths.", "Sunlight (AM1.5G) offers 5.3 mA/cm² above the band gap of 2.58 eV, of which a film 500 nm thick on a mirror, with no reflection at its front, absorbs 1.9. With only the radiative loss of a perfect absorber with that gap, a film's efficiency would be 4.0%. That is as uncertain as the absorption near the edge.", "The shift exceeds the gap that it corrects, so the strength of the absorption near the edge is uncertain. Where that absorption is strong, the index is uncertain too, even at long wavelengths. In a magnet one shift for all transitions is crude, and those within an ion's own shell, which colour many such crystals, are missing. With Pa, spin–orbit coupling could lower the edge by anything from almost nothing to about 1.2 eV, and no value from this spectrum is corrected for that. If p, d or f levels of Pa form a band edge, spin–orbit coupling mixes them, which can brighten a weak or forbidden transition, though not one that parity forbids, and can shrink the spread between polarisations. r²SCAN+rVV10 misplaces the f levels of Pa, so the transitions from or to them are unreliable.", "The remaining notes are on the crystal's structure and ground state.", "The ground state's moments on protactinium are the spins alone, without the orbital moments that spin–orbit coupling brings. The real moments on protactinium, and their order, may be quite different, or they may vanish."]}, "run_times": {"this_property": ["HSE06 single point with band energies (12 atoms, 3×3×3 k-mesh, bands at 5 k-points, spin-polarised): 12 min on 16 vCPUs (Intel Xeon).", "HSE06 single point with band energies (12 atoms, 3×3×3 k-mesh, bands at 5 k-points, spin-polarised): 5.7 min on 32 vCPUs (Intel Xeon).", "PBEsol+U single point, 2 runs (12 atoms, 8 k-points, spin-polarised): 26 s to 6.2 min each on 4 vCPUs (Intel Xeon).", "PBEsol+U search for the lowest filling of the orbitals (12 atoms, 8 k-points, spin-polarised, light settings): 10 min on 4 vCPUs (Intel Xeon).", "r²SCAN+rVV10 single point with independent-particle optics, 2 runs (12 atoms, 100 k-points, spin-polarised): 3.4 min (1 k-point for the optics, 45 empty bands) and 25 min (99 empty bands, k·p interpolation between the k-points) on 16 vCPUs (Intel Xeon).", "Together these used 15 vCPU-hours."]}}